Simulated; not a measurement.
{"material": "amorphous Al₆₄Ti₂₀Si₁₆ oxide", "family": "amorphous high-κ oxides", "design": {"base": "Al", "second": "Si", "second_percent": 16, "third": "Ti", "third_percent": 20, "fourth": null, "fourth_percent": 0, "nitrogen": 0}, "nominal_atomic_percent": {"Al": 23.88, "O": 62.69, "Si": 5.97, "Ti": 7.46}, "method": "One cell of this glass, which learned potentials quenched from the melt and DFT then relaxed. One cell's values scatter about the glass's. Springs kept the hot anions from pairing. So fast a quench leaves more disorder than a real glass has, and the composition may really crystallise or unmix. VASP then calculated the cells in r²SCAN+rVV10 at one k-point, without spin. A cell counts as relaxed if no force is over 0.15 eV/Å. A learned potential proposes how the ions follow a strain or a field, and directions in which it slides are pinned. That can leave one cell's modulus a fifth too high. The moduli are Voigt's averages, an upper bound. Neighbours are counted within 1.32 times the cation's usual distance to its three nearest anions, and their means are over the cations. The mean bond length averages each kind of bond's median. The formation energy is from the elements' crystals and molecules, whose runs had their own cutoff and k-meshes, with no correction. The electrons' responses are plain r²SCAN's. The spectrum is of independent electrons on a finer mesh, with the empty bands raised by HSE06's shift. Tauc's line is fitted where α is 30,000 to 200,000 per cm, and no gap is given where it ends well below the cells' lowest transitions. The index is at 633 nm, from ε∞ in a finite field, with that spectrum's dispersion.", "check_against_measurements": {"summary": "Against measurements on dense films and bulk glasses of oxides and oxynitrides, this method's mean error, and its root-mean-square error in a change, were: density 1% low and 5% (45 cases); Young's modulus 18% low and 21% (29 cases); index 1% high and 3% (34 cases); dielectric constant κ 3% low and 37% (76 cases); Tauc gap 13% low and 23% (31 cases, and 1 with no value). Over amorphous materials of all sorts, they were 1% high and 2% for 50 bond lengths, and 1% high and 13% for 53 coordination numbers. No formation energy or thermal conductivity was compared.", "properties": {"density": {"bar": "met", "least_change_taken_as_resolved": "12%"}, "Young's modulus": {"bar": "missed, with an error in a change of 21% (23% among films), against a bar of 11% and 64% for predicting no change", "least_change_taken_as_resolved": "26%"}, "refractive index": {"bar": "missed, with an error in a change of 4.1% among films, against a bar of 3.5% and 19% for predicting no change", "least_change_taken_as_resolved": "7%"}, "dielectric constant κ": {"bar": "missed, with an error in a change of 37% (45% among films), against a bar of 15% and 90% for predicting no change", "least_change_taken_as_resolved": "57%"}, "Tauc gap": {"bar": "missed, with an error in a change of 23%, against a bar of 9% and 39% for predicting no change", "least_change_taken_as_resolved": "26%"}, "mean bond length": {"bar": "missed, with an error in a change of 2.7% among films, against a bar of 2% and 22% for predicting no change", "least_change_taken_as_resolved": "4%"}, "mean coordination number": {"bar": "missed, with an error in a change of 13% (15% among films), against a bar of 10% and 69% for predicting no change", "least_change_taken_as_resolved": "17%"}}}, "atoms_in_the_cell": {"Al": 24, "O": 62, "Si": 6, "Ti": 7}, "density_g_per_cm3": 3.088, "youngs_modulus_gpa": 137.929, "mean_coordination": 4.568, "mean_bond_length_angstrom": 1.798, "formation_energy_ev_per_atom": -3.181, "bulk_modulus_gpa": 108.465, "shear_modulus_gpa": 53.541, "failures": [], "structure_from_the_learned_potential": {"cubic_cell_side_angstrom": 10.491, "positions_angstrom": {"Al": [[0.209, 1.536, 6.419], [3.369, 4.932, 3.088], [2.238, 2.058, 2.772], [1.872, 4.042, 7.913], [0.895, 10.251, 3.695], [2.545, 7.644, 4.64], [8.033, 3.419, 2.39], [5.424, 8.256, 3.554], [5.188, 3.017, 1.637], [5.794, 7.639, 9.167], [9.235, 5.809, 4.242], [9.633, 5.583, 6.967], [5.649, 3.433, 4.594], [7.894, 2.832, 7.661], [8.126, 9.546, 3.057], [0.319, 7.983, 2.322], [10.472, 2.077, 1.324], [1.736, 1.131, 9.295], [2.525, 4.02, 0.068], [4.774, 8.674, 6.461], [5.403, 2.337, 9.613], [1.871, 9.807, 6.647], [7.367, 9.053, 5.573], [7.96, 1.666, 5.003]], "O": [[9.714, 9.562, 8.921], [7.399, 9.854, 1.528], [8.309, 5.082, 2.991], [8.729, 9.03, 6.631], [1.649, 8.538, 3.387], [2.08, 2.843, 9.156], [2.284, 3.572, 3.693], [6.719, 3.918, 1.216], [3.6, 9.885, 1.553], [5.959, 1.512, 0.649], [0.085, 1.182, 10.213], [7.114, 2.72, 3.798], [2.669, 5.141, 6.627], [8.505, 6.392, 5.707], [7.931, 0.745, 9.762], [2.525, 5.955, 4.201], [4.724, 1.632, 8.229], [4.346, 7.596, 7.898], [3.217, 5.323, 1.364], [3.606, 10.108, 6.622], [5.094, 9.095, 9.929], [9.349, 1.722, 7.921], [1.776, 2.733, 1.174], [2.658, 0.472, 3.697], [0.016, 5.135, 5.354], [6.846, 3.276, 9.092], [7.186, 8.23, 3.866], [4.084, 1.823, 2.396], [0.588, 1.241, 2.741], [1.554, 7.598, 8.841], [1.378, 2.989, 6.473], [10.404, 7.411, 0.686], [8.307, 4.465, 7.239], [6.011, 9.971, 6.307], [4.683, 7.085, 2.496], [7.336, 8.382, 8.876], [0.759, 0.03, 5.431], [4.901, 4.107, 3.114], [3.148, 7.732, 0.359], [5.453, 6.394, 0.087], [4.336, 3.385, 0.09], [8.495, 5.552, 0.046], [4.59, 2.217, 5.28], [9.802, 3.644, 1.798], [6.94, 1.977, 6.454], [0.438, 5.106, 8.095], [9.461, 7.021, 8.183], [6.432, 5.936, 8.468], [7.953, 0.007, 4.509], [1.986, 7.993, 6.309], [8.475, 1.74, 1.606], [6.328, 7.602, 6.276], [2.666, 10.266, 9.748], [5.866, 4.804, 5.646], [2.857, 5.236, 9.078], [9.874, 9.346, 2.893], [9.528, 2.237, 5.342], [1.169, 0.583, 7.722], [4.236, 8.053, 4.87], [10.337, 6.457, 3.015], [0.769, 5.086, 0.259], [5.282, 10.022, 3.456]], "Si": [[8.722, 8.512, 8.134], [4.025, 0.239, 2.827], [9.418, 0.632, 9.158], [7.413, 0.77, 0.804], [4.15, 6.666, 1.042], [3.648, 9.299, 0.058]], "Ti": [[6.858, 4.971, 10.083], [2.778, 6.661, 7.87], [0.317, 6.55, 9.532], [1.664, 4.405, 5.25], [9.796, 5.442, 1.424], [5.007, 1.054, 6.567], [6.864, 5.871, 6.607]]}}, "structure_relaxed_by_dft": {"cubic_cell_side_angstrom": 10.485, "positions_angstrom": {"Al": [[0.204, 1.538, 6.417], [3.365, 4.932, 3.09], [2.237, 2.045, 2.756], [1.89, 4.043, 7.904], [0.878, 10.252, 3.687], [2.533, 7.637, 4.631], [8.027, 3.394, 2.369], [5.423, 8.264, 3.566], [5.183, 3.023, 1.64], [5.784, 7.62, 9.141], [9.242, 5.806, 4.242], [9.642, 5.586, 6.97], [5.638, 3.415, 4.594], [7.875, 2.837, 7.649], [8.116, 9.544, 3.052], [0.32, 7.99, 2.307], [10.474, 2.077, 1.306], [1.734, 1.143, 9.302], [2.52, 4.027, 0.071], [4.774, 8.666, 6.456], [5.383, 2.336, 9.606], [1.856, 9.798, 6.645], [7.37, 9.051, 5.575], [7.959, 1.669, 4.99]], "O": [[9.708, 9.552, 8.926], [7.349, 9.823, 1.531], [8.344, 5.038, 2.995], [8.735, 9.021, 6.629], [1.64, 8.537, 3.381], [2.084, 2.852, 9.15], [2.283, 3.565, 3.679], [6.712, 3.918, 1.215], [3.767, 9.828, 1.59], [5.947, 1.516, 0.646], [0.08, 1.197, 10.195], [7.093, 2.704, 3.785], [2.678, 5.124, 6.606], [8.504, 6.388, 5.706], [7.926, 0.739, 9.762], [2.508, 5.95, 4.192], [4.696, 1.633, 8.222], [4.344, 7.573, 7.871], [3.218, 5.32, 1.367], [3.596, 10.089, 6.618], [5.067, 9.087, 9.853], [9.331, 1.719, 7.902], [1.778, 2.736, 1.17], [2.644, 0.46, 3.661], [0.027, 5.144, 5.354], [6.83, 3.266, 9.081], [7.187, 8.228, 3.868], [4.09, 1.825, 2.399], [0.575, 1.254, 2.737], [1.578, 7.625, 8.83], [1.368, 2.989, 6.479], [10.39, 7.417, 0.675], [8.319, 4.467, 7.253], [6.022, 9.963, 6.344], [4.71, 7.078, 2.501], [7.337, 8.349, 8.875], [0.754, 0.04, 5.427], [4.895, 4.106, 3.119], [3.14, 7.738, 0.394], [5.443, 6.392, 0.075], [4.333, 3.395, 0.092], [8.471, 5.557, 0.029], [4.565, 2.209, 5.28], [9.754, 3.636, 1.681], [6.931, 1.985, 6.433], [0.466, 5.121, 8.088], [9.478, 7.016, 8.176], [6.417, 5.918, 8.454], [7.954, 0.008, 4.511], [1.963, 7.989, 6.294], [8.456, 1.7, 1.637], [6.327, 7.594, 6.257], [2.635, 10.296, 9.862], [5.88, 4.774, 5.655], [2.859, 5.249, 9.069], [9.865, 9.354, 2.876], [9.524, 2.251, 5.332], [1.171, 0.579, 7.732], [4.222, 8.042, 4.87], [10.312, 6.471, 2.999], [0.778, 5.1, 0.258], [5.292, 10.047, 3.572]], "Si": [[8.723, 8.5, 8.134], [4.058, 0.247, 2.863], [9.41, 0.632, 9.145], [7.392, 0.752, 0.808], [4.153, 6.664, 1.054], [3.662, 9.298, 0.081]], "Ti": [[6.841, 4.962, 10.073], [2.769, 6.658, 7.844], [0.344, 6.566, 9.527], [1.664, 4.383, 5.238], [9.772, 5.45, 1.405], [4.995, 1.043, 6.566], [6.864, 5.867, 6.602]]}}, "run_times": ["melt and quench on the learned potential PET-MAD-S 1.6 (with VASP's single points, to correct its pressure), 6 runs (99 to 102 atoms): 3,537 to 7,525 s each on 4 vCPUs (AMD EPYC, Intel Xeon).", "r²SCAN+rVV10 relaxation in VASP, 6 runs (99 to 102 atoms): 273 to 1,235 s each on 16 vCPUs (AMD EPYC, Intel Xeon).", "r²SCAN response to a field in VASP, 4 runs (99 to 102 atoms): 987 to 1,408 s each on 16 vCPUs (AMD EPYC).", "r²SCAN+rVV10 force constants in VASP, 4 runs (99 to 102 atoms): 800 to 882 s each on 16 vCPUs (AMD EPYC).", "r²SCAN+rVV10 elastic constants in VASP, 6 runs (99 to 102 atoms): 700 to 1,340 s each on 16 vCPUs (AMD EPYC, Intel Xeon).", "HSE06 levels in VASP, 4 runs (99 to 102 atoms): 145 to 202 s each on 16 vCPUs (AMD EPYC, Intel Xeon).", "r²SCAN optical spectrum in VASP, 4 runs (99 to 102 atoms): 495 to 1,287 s each on 16 vCPUs (AMD EPYC)."]}